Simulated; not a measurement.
{"formula": "Na2Se", "space_group": "Fm-3m", "property": "point defect", "of": {"defect": "O on Se's site"}, "method": {"name": "r²SCAN+rVV10 supercell at one k-point, searched from several starting structures in PBEsol, corrected for its size, and set against HSE06's band edges", "program": "VASP 6.6.1, with our DFT code for the band edges and the permittivity, and pydefect 0.10.1 for the correction", "known_error": "This sort of defect wasn't checked systematically, but donors' levels deeper than 0.1 eV were 0.4 eV from measured ones on average, and anion vacancies' 0.6 eV, and localised holes were up to 0.8 eV too deep; formation energies were 0.5 eV off for Schottky and Frenkel pairs, nearly all in halides, and a like calculation of neutral oxygen vacancies was 0.8 eV off."}, "notes": ["Charges from +4 to −2 were calculated, in a supercell of 48 atoms whose images lie 11.7 Å apart. There, at one mean-value k-point, away from Γ, VASP relaxed 22 defect structures with PBEsol, and then, with r²SCAN+rVV10, the best at each charge that the defect held. A relaxation stops, often at its first step in the second functional, once it is predicted to gain under 4 meV more in the first or 8 meV in the second, and that gain is counted. One that runs out of steps may have up to 50 meV left. The size correction (after Kumagai and Oba) uses a static permittivity of 6.3.", "O₂ is taken as no richer than at 1000 K and 1 bar, and all else is at 0 K.", "An electron that might trap itself beside it wasn't sought. Only the nearest neighbours are listed, so longer bonds may be left out. HSE06 often makes so wide a gap too narrow, by a few tenths of an eV or, in the widest, by over 2 eV, so levels may lie further from one edge or both than is given, and one just inside the true gap may be missed. The edges' error also passes into the formation energies of charged states, and of those with a shallow or localised carrier.", "The remaining notes are on the crystal's structure and ground state.", "The gap in r²SCAN+rVV10 is typically 20 to 30% too narrow, by our tests."], "caution": "The crystal's structure or ground state is in some doubt; see the notes after the results.", "structure": {"cell": {"a": 6.751}, "sites": [["Na", "8c", 0.25, 0.25, 0.25], ["Se", "4a", 0, 0, 0]], "relaxed_in": "r²SCAN+rVV10", "starting_structure": "a measured one from the Crystallography Open Database"}, "values": {"host_band_gap_eV": 3.04, "stable_charges": [1, 0], "transition_levels": [{"charges": "+1/0", "above_valence_band_eV": 0.6, "below_conduction_band_eV": 2.44, "kind": "hole localised at the defect"}], "formation_energy_with_fermi_level_at_valence_band_top_eV": {"+2": 0.79, "+1": 0.34, "0": 0.94}, "formation_energy_with_fermi_level_in_mid_gap_eV": 0.94, "growth_for_these_energies": {"favours_the_defect": "most", "chemical_potentials_from_elements_at_0_K_eV": {"O": -4.15, "Se": -3.76}, "in_equilibrium_with": ["solid Na₂O from the Materials Project"]}, "unpaired_electrons": {"+1": 1, "0": 0}, "capture_of_a_carrier": {"charge_before": 1, "captures": "electron", "zero_phonon_line_eV": 2.44, "relaxation_energy_eV": 0.83, "mean_phonon_energy_meV": 21, "huang_rhys_factor": 38.7, "classical_barrier_to_nonradiative_capture_eV": 0.78, "emission_peak_if_radiative_eV": 1.61, "emission_width_at_300_K_eV": 0.5}}, "ground_state": {"method": "r²SCAN+rVV10", "program": "our DFT code", "energy_above_hull_meV_per_atom": 0, "magnetic_order": "none"}, "notes_on_the_results": {"notes": ["Aligned by the mean electrostatic potential, HSE06's valence-band top lies 0.33 eV below r²SCAN+rVV10's, and its conduction-band bottom 0.07 eV above r²SCAN+rVV10's, whose gap is 2.65 eV with the supercell's settings. Unless it is said below, a deep level stays put while those edges move, so its depth changes by that edge's shift.", "At the level (+1/0) the hole is localised on a single O (one with 8 Na neighbours). Its energy is taken from the orbital that it empties, in the distorted cell with that orbital filled, since r²SCAN would spread it out, and moves with the valence-band top from r²SCAN to HSE06.", "At a charge of 0, it has 8 Na at 2.63 to 2.71 Å, where Se had 8 Na at 2.92 Å. At a charge of +1 the defect has the localised hole. 94% of its orbital is on one O. The O's 8 bonds to Na, of 2.63 to 2.71 Å, lengthen by between 0.08 and 0.44 Å.", "At a charge of +2 it or the atoms near it can rearrange, but the best such structure that was found misses being stable by 0.45 eV where it comes nearest: it has 1 Se at 1.84 Å and 2 Na at 2.13 Å, where Se had 8 Na at 2.92 Å (of which 6 Na are now 4.61 to 6.04 Å away), and lies 3.2 Å off the site.", "At a charge of +1 the defect can capture an electron from the conduction-band bottom, which frees 2.44 eV. The atoms then move, by 3.4 amu^½ Å in mass-weighted distance, and give 0.83 eV to phonons, so the emission peaks at 1.61 eV. Of that relaxation, 0.25 eV is the correction for the cell's size, mostly for the ions' polarisation beyond it. The motion and its forces are only those within the cell. By the forces that set off that motion, the phonons' mean energy is 21 meV, and so the Huang–Rhys factor is 39. That makes the band 0.31 eV wide at half its height in the cold, and 0.50 eV at 300 K. The two states' parabolas cross 0.78 eV up, which is the classical barrier to capture without light. Any error in HSE06's gap passes into these energies. Stiff modes rule the phonons' mean energy, so the Huang–Rhys factor is a lower bound. In our tests in GaN, this method's emission peaks were 0.15 to 0.9 eV too low.", "By this method a hole also traps itself in the perfect crystal, by 0.22 eV, so no more than the rest of its depth binds it to the defect.", "The remaining notes are on the crystal's structure and ground state.", "Learned potentials relaxed some other structures of this formula and put them higher, and DFT didn't calculate them, so one may still be lower."]}, "run_times": {"this_property": ["Our DFT code, r²SCAN single point, 2 runs (3 atoms): 4 s (5×5×5 k-mesh) and 5 s (8×8×8 k-mesh) on 4 vCPUs (AMD EPYC).", "Our DFT code, r²SCAN single point with band energies, 2 runs (3 atoms, 5×5×5 k-mesh): 5 s (bands at 9 k-points) and 6 s (bands at 47 k-points) on 4 vCPUs (AMD EPYC).", "Our DFT code, HSE06 single point with band energies (3 atoms, 5×5×5 k-mesh, bands at 1 k-point): 8 s on 16 vCPUs (AMD EPYC).", "Our DFT code, r²SCAN single point with band energies (3 atoms, 6×6×6 k-mesh, bands at 4 k-points): 6 s on 4 vCPUs (AMD EPYC).", "Our DFT code, r²SCAN DFPT Γ-point phonons, permittivity and Born charges with their ground state (3 atoms, 6×6×6 k-mesh, further k-points of its own for the field's response): 21 s on 4 vCPUs (AMD EPYC).", "pydefect, finite-size charge corrections, 25 runs: 1 to 2 s each on 4 vCPUs (AMD EPYC), summing to 47 s.", "Its runs, timed or not, include those on the perfect crystal, and any on an element, but not those behind its hull of competing phases."]}}